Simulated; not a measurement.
{"conductor": "CoSi (B20)", "space_group": "P2_13 (198)", "shape": "a free-standing wire along [100]", "atoms_in_the_bare_cut's_repeat": "Co19Si19", "nominal_diameter_nm_at_r²SCAN's_lattice": 1.08, "series": ["The wires of CoSi (B20) along [100]", "Conductors' bare wires of about 1.25 nm in diameter"], "about": "The ballistic conductance counts the channels that are open along the current, with the atoms at rest. It's the most that this perfect periodic structure could pass, with ideal contacts, and isn't a resistivity: a real line conducts far less once it's longer than a mean free path, and roughness can scatter its surface's states most.", "method": "Plane-wave PAW DFT in VASP, in r²SCAN, PBEsol and RPBE, at 450 eV, with the datasets Si and Co, about 11 Å of vacuum and no dipole correction. The structure is r²SCAN's, and in PBEsol and RPBE it's scaled evenly to that method's own bulk volume, without being relaxed again. The self-consistent run, which gives the work function, has a Gaussian smearing of 0.06 eV, and k-points that span 60 Å or more. In its fixed potential we took the bands and their slopes at 54 k-points in r²SCAN, on a mesh that is 3 times as fine near the Fermi level. Our own script then continued each level linearly across its cell of that mesh, found the chemical potential at 300 K, and averaged the number of open channels over the electrons' energies. The bulk's values are calculated likewise, along the same direction. The nominal diameter and cross-section are those of a cylinder that holds the conductor's atoms at the bulk's mean volume for an atom. The excess energy is at 0 K, over as much of the bulk crystal as its atoms make. 1 fΩ m² is 10⁻¹⁵ Ω m², and one quantum is 77.5 µS.", "structure_found_by": "Of the round cuts of about this diameter through the crystal, we took the one that breaks the fewest bonds for its girth and keeps near the formula, by a count of bonds and not by DFT. It keeps r²SCAN's bulk lattice along its axis, in the shortest repeat. PBEsol relaxed all its atoms, both as cut and from a shaken start with no symmetry. The shaken one ended no lower, to within 11 meV, so r²SCAN then relaxed the other. Longer repeats and other packings weren't searched, so it needn't be the lowest form, and a real wire might reconstruct or break up. r²SCAN's relaxation has 0.1 eV of smearing, and k-points that span 40 Å or more. With those it also tried a start with parallel moments and one with mixed signs. The cell is 0.701 eV lower with moments, so it was relaxed again with them, and the other methods start from those. Each method's final run also started from larger moments, whose state is taken, with no further relaxation, if it's over 3 meV lower. Another magnetic order may be lower still.", "tests": "Our sums gave free electrons' exact conductance within 1% in one, two and three dimensions, but they can miscount at a node or a small gap, usually upwards, unless the mesh there is very fine. Several metals' bulk conductances are within about 1% of those that a second code, our DFT code, gave by another method, and CoSi's and CuAl2's within 3%. A finer mesh moved most tested bulks' by at most about 1%. In six wires, of Cu, Ru, Mo, NiAl, CoSi and NbAs, a cutoff of 600 eV, 5 Å more vacuum or denser k-points in the self-consistent run moved r²SCAN's conductance by at most 1.3%, its excess energy by 0.2% and its work function by 0.09 eV (2%). Two other settings matter more. ", "lab_check": "The conductance hasn't been checked against measurements. The work functions missed our check, on 24 clean faces of ten elements, in films of 1.5 nm or more, against Derry, Kern and Worth's recommended values (as arXiv:1902.07811 quotes them). On average r²SCAN's were 0.28 eV (5.9%) off, PBEsol's 0.20 eV (4.2%) and RPBE's 0.41 eV (8.7%), mostly too low, where our mark was 5%. Their changes between faces were 38 to 43% off, against a mark of 35%, though about 89% had the right sign.", "doubts": ["Some of these results are doubtful; see the notes after them."], "results": {"r²SCAN": {"ballistic_conductance_along": {"[100]": {"in_quanta_of_2e2_over_h": 1.29, "per_area_of_the_cross_section_per_fOhm_m2": 0.109, "the_bulk's_per_fOhm_m2": 0.0657, "over_the_bulk's": 1.66, "quanta_with_the_chemical_potential_shifted_by_eV": {"-0.2": 3.31, "-0.1": 1.85, "+0.1": 1.44, "+0.2": 2.16}, "percent_in_the_up_spin": 17, "conductivity_over_the_bulk's_if_all_states_had_one_lifetime": 1.22}}, "density_of_states_at_the_chemical_potential_per_eV_and_atom_of_the_conductor": 0.226, "the_bulk's_density_of_states": 0.141, "work_function_eV": 4.68, "excess_energy_eV_per_atom": 0.561, "excess_energy_per_nominal_surface_J_m2": 2.3, "moments_in_the_atoms'_spheres_muB": {"least": -0.79, "most": 1.22, "sum": 9.46}}, "PBEsol": {"lengths_scaled_by": 1.0007, "ballistic_conductance_along": {"[100]": {"in_quanta_of_2e2_over_h": 3.32, "per_area_of_the_cross_section_per_fOhm_m2": 0.281, "the_bulk's_per_fOhm_m2": 0.0757, "over_the_bulk's": 3.72, "quanta_with_the_chemical_potential_shifted_by_eV": {"-0.2": 2.57, "-0.1": 2.65, "+0.1": 3.54, "+0.2": 3.47}, "percent_in_the_up_spin": 58, "conductivity_over_the_bulk's_if_all_states_had_one_lifetime": 2.8}}, "density_of_states_at_the_chemical_potential_per_eV_and_atom_of_the_conductor": 0.645, "the_bulk's_density_of_states": 0.159, "work_function_eV": 4.72, "excess_energy_eV_per_atom": 0.627, "excess_energy_per_nominal_surface_J_m2": 2.57, "moments_in_the_atoms'_spheres_muB": {"least": -0.02, "most": 0.35, "sum": 1.82}}, "RPBE": {"lengths_scaled_by": 1.0161, "ballistic_conductance_along": {"[100]": {"in_quanta_of_2e2_over_h": 3.41, "per_area_of_the_cross_section_per_fOhm_m2": 0.28, "the_bulk's_per_fOhm_m2": 0.0754, "over_the_bulk's": 3.72, "quanta_with_the_chemical_potential_shifted_by_eV": {"-0.2": 3.08, "-0.1": 3.1, "+0.1": 2.93, "+0.2": 2.44}, "percent_in_the_up_spin": 59, "conductivity_over_the_bulk's_if_all_states_had_one_lifetime": 2.62}}, "density_of_states_at_the_chemical_potential_per_eV_and_atom_of_the_conductor": 0.717, "the_bulk's_density_of_states": 0.172, "work_function_eV": 4.54, "excess_energy_eV_per_atom": 0.495, "excess_energy_per_nominal_surface_J_m2": 1.96, "moments_in_the_atoms'_spheres_muB": {"least": -0.09, "most": 0.83, "sum": 4.96}}, "PBEsol+SOC": {"no_result": "It's magnetic in PBEsol, and we added spin–orbit coupling only where there are no moments."}}, "agreement_on_the_conductance_per_area": {"[100]": {"range_across_methods_as_percent_of_their_mean": 77, "it_is": "above the bulk's in every method"}}, "inside_the_wire": {"about": "In r²SCAN. The shares of the conductance along [100] weigh each state by its projections on the atoms' spheres, which favour d orbitals.", "a_bond_joins_atoms_of_the_ideal_cut_within_A": 2.75, "percent_of_the_bulk's_bonds_lost": 22, "mean_change_in_a_bond's_length_percent": -0.7, "widest_distance_across_between_nuclei_A": 10.2, "percent_of_atoms_that_lost_a_bond": 63, "percent_of_the_conductance_on_those": 81}, "structure_in_r²SCAN": {"repeat_A": [[4.3833, 0.0, 0.0]], "currents'_directions": {"[100]": [1.0, 0.0, 0.0]}, "atoms_A": [["Si", 2.887, 5.563, 9.789], ["Co", 0.637, 5.513, 8.934], ["Si", 1.494, 3.354, 8.998], ["Co", 3.757, 3.361, 9.846], ["Co", 1.57, 4.261, 11.078], ["Si", 3.701, 4.182, 7.605], ["Co", 2.841, 6.427, 7.692], ["Si", 0.702, 6.401, 11.206], ["Co", 3.786, 7.65, 9.868], ["Si", 1.552, 7.775, 8.98], ["Si", 3.738, 4.183, 11.953], ["Co", 1.568, 4.267, 6.82], ["Si", 0.685, 6.392, 6.826], ["Co", 2.834, 6.381, 11.985], ["Co", 2.751, 2.106, 7.673], ["Si", 0.66, 1.904, 11.266], ["Si", 3.731, 8.728, 7.535], ["Co", 1.592, 8.55, 11.123], ["Co", 0.71, 5.469, 13.268], ["Si", 2.856, 5.511, 5.239], ["Si", 2.748, 1.204, 9.777], ["Co", 0.551, 1.239, 8.972], ["Co", 2.833, 2.111, 11.906], ["Si", 0.596, 1.978, 6.82], ["Si", 3.742, 8.592, 11.999], ["Co", 1.583, 8.539, 6.812], ["Co", 3.721, 3.347, 5.522], ["Si", 1.589, 3.309, 13.423], ["Co", 3.715, 7.617, 5.539], ["Co", 0.595, 9.8, 9.107], ["Si", 1.5, 7.775, 13.404], ["Si", 2.797, 9.948, 9.693], ["Si", 2.918, 5.454, 14.122], ["Co", 0.653, 5.446, 4.728], ["Si", 1.526, 3.303, 4.752], ["Co", 3.793, 3.348, 14.03], ["Si", 1.533, 7.574, 4.743], ["Co", 3.709, 7.587, 14.029]], "their_moments_muB": [-0.02, 0.55, -0.02, 0.56, 0.58, 0.0, 0.7, -0.01, 0.66, -0.01, -0.02, 0.03, -0.01, 0.38, 0.12, -0.01, -0.04, 0.3, 0.47, 0.02, -0.05, 0.81, 0.79, -0.02, -0.02, 0.78, 0.1, -0.02, 0.67, 1.23, -0.02, -0.03, -0.05, -0.79, 0.01, 1.0, -0.03, 0.76]}, "notes_on_the_results": {"doubts": ["It has moments in r²SCAN, unlike the bulk in these runs. r²SCAN tends to overestimate a metal's moments, so they may be too large or spurious.", "The methods differ by over half on the largest moment, which is part of their spread."]}, "run_times": ["r²SCAN relaxation of a bulk crystal, in VASP, 2 runs (8 atoms): 38 to 70 s each on 16 vCPUs (AMD EPYC).", "r²SCAN bands of a bulk crystal, in VASP (8 atoms): 986 s on 32 vCPUs (Intel Xeon).", "PBEsol relaxation of a bulk crystal, in VASP, 2 runs (8 atoms): 15 to 37 s each on 16 vCPUs (AMD EPYC).", "PBEsol bands of a bulk crystal, in VASP (8 atoms): 560 s on 32 vCPUs (AMD EPYC).", "RPBE relaxation of a bulk crystal, in VASP, 2 runs (8 atoms): 25 to 71 s each on 16 vCPUs (AMD EPYC).", "RPBE bands of a bulk crystal, in VASP (8 atoms): 476 s on 32 vCPUs (Intel Xeon).", "PBEsol bands with spin–orbit coupling of a bulk crystal, in VASP (8 atoms): 2,521 s on 32 vCPUs (AMD EPYC).", "PBEsol relaxation of a wire, in VASP, 2 runs (38 atoms): 792 to 1,137 s each on 32 vCPUs (AMD EPYC).", "r²SCAN relaxation of a wire, in VASP, 2 runs (38 atoms): 1,275 to 1,570 s each on 32 vCPUs (AMD EPYC).", "r²SCAN single point of a wire, in VASP, 3 runs (38 atoms): 1,128 to 1,460 s each on 32 vCPUs (AMD EPYC).", "r²SCAN relaxation of a wire, in VASP, which ended unfinished, 2 runs (38 atoms): 3,677 to 4,657 s each on 32 vCPUs (AMD EPYC).", "r²SCAN bands of a wire, in VASP (38 atoms): 9,798 s on 32 vCPUs (AMD EPYC).", "r²SCAN single point of a bulk crystal, in VASP (8 atoms): 192 s on 16 vCPUs (Intel Xeon).", "PBEsol bands of a wire, in VASP (38 atoms): 2,816 s on 32 vCPUs (AMD EPYC).", "PBEsol single point of a wire, in VASP (38 atoms): 744 s on 32 vCPUs (AMD EPYC).", "PBEsol single point of a bulk crystal, in VASP (8 atoms): 64 s on 16 vCPUs (AMD EPYC).", "RPBE bands of a wire, in VASP (38 atoms): 4,866 s on 32 vCPUs (AMD EPYC).", "RPBE single point of a wire, in VASP (38 atoms): 1,174 s on 32 vCPUs (AMD EPYC).", "RPBE single point of a bulk crystal, in VASP (8 atoms): 96 s on 16 vCPUs (AMD EPYC)."]}